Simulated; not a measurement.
{"formula": "Ta3Co", "space_group": "Pm-3n", "property": "electric field gradients and quadrupole couplings", "method": {"name": "r²SCAN", "program": "dft", "known_error": "In our tests on 74 crystals, none a known magnet or with a U, 83 quadrupole couplings lay typically 10% from the measured ones, but small ones can be far off, and in four salts with nearly degenerate d orbitals Fe's Mössbauer splittings were mostly 1.6 to 3 times too large."}, "notes": ["The gradients are for atoms at rest. Vzz is the tensor's principal value of largest size. A coupling is the size of eQVzz/h, for the isotope's tabulated quadrupole moment Q (Stone, IAEA, INDC(NDS)-0833, 2021).", "Spin–orbit coupling is left out, which can move the gradients at and beside Ta. In our tests it moved some heavy elements' by next to nothing, and Bi's in Bi₂Se₃ by over half.", "The remaining notes are on the crystal's structure and ground state.", "r²SCAN puts the magnetic metals Cr, Fe and Co too low in energy beside many of their compounds, so one that has been made can seem unstable, most of all where that element is among its competing phases.", "r²SCAN can give a metal moments that are too large, or that the real one lacks, and can choose the wrong order."], "caution": "Some of these results are doubtful; see the notes after them.", "structure": {"cell": {"a": 5.057}, "sites": [["Ta", "6c", 0.25, 0, 0.5], ["Co", "2a", 0, 0, 0]], "relaxed_in": "r²SCAN", "starting_structure": "a calculated one from the Alexandria database"}, "values": {"sites": {"Ta": {"Vzz_1e21_V_per_m2": 26.7, "asymmetry": 0.02, "Vzz_axis": "along ⟨100⟩ (towards a neighbouring Ta)", "isotope": "181Ta", "quadrupole_coupling_size_MHz": 2043, "highest_NQR_line_MHz": 438}, "Co": {"Vzz_1e21_V_per_m2": -0.43, "asymmetry": 0.66, "isotope": "59Co", "quadrupole_coupling_size_MHz": 4.37, "highest_NQR_line_MHz": 0.892}}}, "ground_state": {"method": "r²SCAN", "program": "dft", "energy_above_hull_meV_per_atom": 95, "magnetic_order": "antiferromagnetic"}, "notes_on_the_results": {"notes": ["Among the atoms of Ta, Vzz lies along 3 different directions.", "By Löwdin's projections, Ta's d orbitals hold 4.17 electrons, and dxy + dx²−y² − (dxz + dyz)/2 − dz² is −0.34, with z along the axis of Vzz. These counts move charge from anions to cations, so they compare only between sites with like neighbours, and to about 0.03 electron. A positive imbalance makes Vzz more positive, but uneven p orbitals, which aren't counted, often outweigh it.", "At Co, a coarser mesh of k-points may change the gradient by up to a quarter, or by 0.04 × 10²¹ V/m² where it is small.", "The gradients are those of the magnetic state, whose order, uneven filling of the orbitals or slight distortion can give a site a gradient or an asymmetry that the structure's symmetry forbids. Where it makes a site's atoms differ, the largest is given. Vzz runs from +24.8 to +26.7 at Ta. An NQR line leaves out the hyperfine field of that order, which would split it.", "The remaining notes are on the crystal's structure and ground state.", "Learned potentials relaxed some other structures of this formula and put them higher, and DFT didn't calculate them, so one may still be lower.", "In its magnetic order, a distortion strains the crystal by up to 0.3%, which is averaged out in the structure that is given."]}, "run_times": {"this_property": ["r²SCAN single point with electric field gradients, 2 runs (16 atoms, spin-polarised): 41 s (350 k-points) and 49 s (756 k-points) on 16 vCPUs (AMD EPYC).", "r²SCAN single point (16 atoms, 432 k-points, spin-polarised): 52 s on 16 vCPUs (AMD EPYC).", "Together these used 38 vCPU-minutes."]}}